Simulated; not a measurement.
{"formula": "Ba2NiWO6", "space_group": "Fm-3m", "property": "sound speeds, the Debye temperature, and rough estimates of the thermal conductivity", "method": {"name": "Christoffel's equation for sound, starting from the crystal as relaxed in revTPSS", "program": "VASP 6.6.1", "run_in": "revTPSS", "by_quantity": ["Debye temperature, longitudinal speed of sound, transverse speed of sound: revTPSS, from the elastic constants"], "in_general": "The elastic constants, from strained cells in the ground state's own method, give the speeds and the Debye temperature. Cahill's model gives the conductivity of a glass, and Slack's formula a rough one for the crystal, with no scattering calculated and the anharmonicity guessed from Poisson's ratio. In our test on 51 measured crystals, with r²SCAN's elastic constants, Slack's was typically off by a factor of 2.6, either way. The ground state's own program gives the stresses. Our own scripts fit the elastic constants to them, and apply the published formulas."}, "structure": {"cell": {"a": 8.057}, "sites": [["Ba", "8c", 0.25, 0.25, 0.25], ["Ni", "4a", 0, 0, 0], ["W", "4b", 0.5, 0.5, 0.5], ["O", "24e", 0.2597, 0, 0]], "relaxed_in": "revTPSS", "starting_structure": "a measured one from the Crystallography Open Database"}, "values": {"longitudinal_sound_speed_of_a_polycrystal_in_km/s": 5.61, "shear_sound_speed_of_a_polycrystal_in_km/s": 3.11, "Debye_mean_of_the_sound_speeds_in_km/s": 3.46, "highest_sound_speed_in_any_direction_in_km/s": 5.77, "lowest_sound_speed_in_any_direction_in_km/s": 2.82, "acoustic_impedance_of_a_polycrystal_in_MRayl": 43.7, "Debye_temperature_from_the_elastic_constants_in_K": 437, "least_lattice_thermal_conductivity_at_300_K_by_Cahill's_model_in_W/(m_K)": 1.03, "lattice_thermal_conductivity_at_300_K_by_Slack's_formula_in_W/(m_K)": 10.2}, "notes_on_the_results": {"notes": ["Sound, from the elastic constants by VASP's revTPSS: in a polycrystal 5.61 km/s lengthwise and 3.11 in shear, from a bulk modulus of 144 GPa, a shear modulus of 75.5 GPa and a density of 7.79 g/cm³. Its acoustic impedance is 43.7 MRayl.", "The three waves' speeds in km/s are 5.39, 3.33 and 3.33 along a. Over all directions they range from 2.82 to 5.77.", "Debye temperature: 437 K, from a mean speed of 3.46 km/s, which is over the single crystal's directions and weights the slowest waves most.", "Cahill's model gives 1.03 W/(m K) at 300 K for the conductivity that its lattice would have as a glass, which is roughly the least that it could have.", "Slack's formula gives 10 W/(m K) at 300 K, for 10 atoms in the primitive cell and a Grüneisen parameter of 1.64, which is only guessed from Poisson's ratio, 0.28. No scattering of phonons was calculated."]}, "run_times": {"this_calculation": ["The learned potential PET-OMat, finite-difference Hessian to precondition DFT's relaxation, 5 runs (20 atoms): 11 to 12 s each on 4 vCPUs (AMD EPYC), summing to 59 s.", "VASP, revTPSS relaxation in a fixed cell for the elastic constants, 4 runs (20 atoms, 108 k-points, spin-polarised, 3 steps): 17 to 44 min each on 32 vCPUs (AMD EPYC), summing to 1.7 h.", "VASP, revTPSS relaxation in a fixed cell for the elastic constants (20 atoms, 108 k-points, spin-polarised, 2 steps): 2.2 h on 16 vCPUs (AMD EPYC).", "Together these used 88 vCPU-hours."]}}